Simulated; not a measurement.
{"film": "TiSi2", "face": "C54-TiSi₂(131)", "precursor": "Ti(C6H6)2", "co_reactants": ["SiH2I2"], "abbreviations": {"C6H6": "benzene, C6H6"}, "about": "A calculated cycle of thermal atomic layer deposition (ALD), in growth on one face of the film itself, so it says nothing of nucleation on another material. Its values are calculated, and use a measurement only where they say so. The precursor and the process may never have been tried, and volatility wasn't calculated. * marks an adsorbed species, (g) a gas and (s) a solid. Formulas show which atoms are joined, and no multiple bonds.", "caveat": "In rev-vdW-DF2's tests of this slab with Cl, CO and an adatom, a finer k-mesh than the energies' moved an energy of adsorption by up to 0.01 eV (0.8%), a wider cell (where the site was the same) by 0.008 eV (0.5%), and more held layers by 0.01 eV (0.7%), where the percentages are of those energies' mean size. By rev-vdW-DF2's static energies this ending would take up more Si even at the film's Si-poor limit, so a lone fragment here binds to a face that would probably be partly covered. The film is taken to be this form of the crystal, though it may grow in another, or be amorphous.", "series": ["Thermal ALD on C54-TiSi₂(131) with SiH2I2, in which the metal's precursor changes", "Thermal ALD on C54-TiSi₂(131) from Ti(C6H6)2, in which the co-reactant changes", "Thermal ALD from Ti(C6H6)2 and SiH2I2, in which the film or its face changes"], "conditions": "Ti(C6H6)2 at 10 Pa for 2 s, then SiH2I2 at 100 Pa for 10 s, each followed by 5 s in vacuum.", "method": {"slab": "The slab was cut from the crystal at rev-vdW-DF2's lattice (a = 4.805, b = 8.267, c = 8.541 Å), and is 7.5 Å thick, with its lowest 50% of atoms held and Si and Ti outermost. In rev-vdW-DF2 its surface energy is 10% above that of the lowest face that was tried, (111), at chemical potentials midway between those of the film's equilibria with its two neighbouring solids.", "dft": "Plane-wave PAW DFT in our DFT code. Each adsorbed fragment and each step was calculated alone on a slab about 11 to 14 Å wide. Learned potentials proposed poses and paths, and rev-vdW-DF2 gave the structures and the adsorbates' harmonic vibrations. r²SCAN+rVV10, optB88-vdW and RPBE are single points on those. optB88-vdW is close kin to rev-vdW-DF2, so their agreement shows little. RPBE has no dispersion, and can leave a molecule unbound on those structures, which acts as a false barrier to its landing, so its kinetics means little for bulky precursors.", "network": "The steps were listed by rule: the loss of each ligand, the scissions of small fragments, chosen transfers of H and of ligands, and the ways to volatile products. A step outside that list may be faster. A metal complex or silane that any of our cycles doses is taken only in the pose in which it lands, even where a step makes it on the face. Some have a form that is lower by 0.2 to about 2 eV, so such a step can be far too slow. A larger ligand breaks down only by the one or two routes that a rough search with the learned potential PET-MAD found easiest, and takes H in one order. That choice matters: for one Ru precursor, adding other cycles' carbon fragments cut the growth 7 to 600 times, and the precursor's own deposition thousands of times.", "rates": "Harmonic transition-state theory, on the adsorbates' own modes less a saddle's lowest, with those under 50 cm⁻¹ raised to that, and ideal gases with their full entropy. There's no tunnelling, and equivalent paths count once. Diffusion and a molecule's landing in its adsorbed state are assumed to have no barrier. An atom joins or leaves a solid, with no barrier, as a bare adatom. On a flat face a lone one usually lies well above the solid, so the last ligand may leave more easily at a real step or island. A metal atom can also do so with one of the face's O, as at a kink, and in a further run with one halogen. Either can give etching, which may or may not be real. Where DFT's layers of a compound film's own elements, or of Al or Zn, gather into islands, atoms also pass straight between those and the solids, which can speed etching as well as growth, though a step's values are a lone adatom's. Other atoms first have to leave theirs.", "simulation": "Our own mean-field rate equations, with 15 sites a nm² and nothing fitted to measurements, ran from the clean face for up to 100 cycles. Residues can go on building up for thousands, so even a growth that isn't marked as still changing may later fall, or stop. By-products never return, one with a metal, Si or B but no C or H leaves no faster than its vapour pressure in that functional allows (where it isn't also a reactant, and the calculated solids and 100 Pa of O2 can make it up; RPBE's is often many powers of ten above the others', and can give false etching), and the face keeps its structure. In a cycle, residues stay on top and block the face, and a solid that their chemical potentials favour is only noted. The precursor was also run by itself, on the steps that all its cycles on this face share, and once more with its metal's carbides, nitrides, oxides and phosphides free to grow and one atomic layer of the film within reach. Any carbon of its own can also become graphite, with no barrier, in a third such run, and in no other. In those three its own O, and its N except on a nitride, are crowded as its other fragments are. No other solid has a surface of its own, so the model can miss the growth of an oxide that ends a real window. The cycles ended sooner only where they repeated exactly, or were very slow to integrate. Any others are marked as still changing if their deposit varied by over 5% plus 0.005 atoms a nm² in the last 30, unless they swing. A swing's mean can depend on the time steps. The metal and each calculated compound of the film's two elements can grow, with no barrier to nucleation or to mixing, though a bare metal atom reaches a compound only through its pure solid, and one atomic layer of the earlier film can react in each cycle, or in the whole of a reactant's run by itself. Many windows rest on that depth. Si or B that nothing takes up stays adsorbed, so its dose limits itself by assumption. Bare foreign adatoms that are under 1e-20 a site name no solid, unless the face also holds islands of them, or bare carbon chains. A gas whose solids weren't calculated is assumed to have another halide's vapour pressure: TiI3 takes TiBr3's and TiI4 takes TiBr4's. In rev-vdW-DF2 at 300 °C, 37 pairs of one metal's like chlorides, bromides and iodides, of which at least one was under 100 Pa, differed by a mean 0.8 powers of ten (6% of the free energy of vaporisation), and Mo's and Rh's fluorides by up to 4.", "crowding": "A fragment's binding weakens as in DFT's layers of it, or of one with the same two or more atoms other than H, and steeply beyond the densest, which a small cell can make too sharp for a large ligand. Any other, and NH3, is raised by the layer's spreading pressure times its van der Waals footprint, and if it's volatile by at most its binding. Any attraction in DFT's layers is left out, unless single atoms gather into islands. A gas with a calculated vapour pressure counts as volatile above 1e-4 Pa, a sharp switch that can itself start or stop the growth. Only this cycle's own layers lend their curves, so another cycle on this face may crowd the same fragment differently. A molecule that may lie on top of the layer takes almost no room, so one that evaporates slowly can pile up past a layer. A metal complex's saddle is raised as its reactants are, and any other by the mean of its two sides. There are no hydrogen bonds between unlike species, so NH3 and H2O are hindered too much. In 5678 of our rev-vdW-DF2 calculations of a fragment or a saddle in a layer of another, made after this rule was chosen, the mean rise was 0.52 eV, and 0.80 eV by this rule, whose mean error was 0.50 eV (77% of the rises' mean size). 40% of those layers were of O, CO, Cl or F, and 75% on pure metals. A full layer can jam, since a step's products need their whole size in it, which can give a false lack of growth. Growth can be very sensitive to those sizes: making one residue 7% smaller cut one cycle's a hundredfold, and giving fragments that differ only in H their own sizes, in place of one, moved some onsets by over 200 K, in several functionals alike. The model also assumes that H crowds only H, that bare metal atoms crowd only each other, that a co-reactant's own O, N, halogen, Si, B, Al or Zn species crowd only each other (but for O beside a halide or oxide precursor), and that all the rest crowd each other. In DFT's layers those groups do crowd each other. The assumption stands in for a real layer's defects and for reactions on top of it, so the groups' amounts can add up to more than a real face holds. One further run has a single group. Where a layer was calculated in two cells, and its lone fragment binds more strongly in the wider one than in the narrower, that gain is left out, as is any smaller repulsion."}, "checks_against_measurements": ["This model missed our pass mark against published processes (70% of each outcome right, and temperatures within 50 K, better than guessing their median and 75% in order). So did an earlier version, whose cases guided its changes. It ran at its own doses, on flat faces, and is fitted to no case, but wasn't built blind to any. Growth counted, self-limited or not, at any temperature that the paper tried, unless one foreign solid stayed favoured. The figures are rev-vdW-DF2's. Its new cases are too few for a pass. Of 6 processes that grew the metal, it grew it in 3, but all of those are just old cases with one more dose. In 6 that grew an oxide or a nitride, it grew no metal, but nothing else either. For 7 precursors, its temperatures of decomposition were a mean 219 K from the published ones (42% of the absolute temperature; +162 K with its sign), or 120 K (23%; +40 K) if their carbon can become graphite, against 85 K for guessing their median. Many of the published ones are only upper bounds, and one is disputed. On the old cases, which are no test of the changes, it grew the metal in 19 of the 24 that did (RPBE in 4, and rev-vdW-DF2 in 2 if every adsorbate crowds every other), and wrongly in 3 of the 11 that didn't. It was off by 78 K (16%; +58 K) in 18 lowest reported temperatures of growth, against 47 K for guessing, and by 267 K (50%; +255 K) in 8 of decomposition, or 126 K (24%; +37 K) with graphite, against 86 K. Temperatures outside 50 to 650 °C count as those ends, and without graphite 9 of the 15 precursors didn't decompose below 650 °C. Most of the processes that grew the metal burn the ligands of Ru, Rh or Ir, and none confirms the model's growth from a chloride, or of a silicide or an aluminide.", "The model also missed our pass mark on published processes for Co, Cu, Ni, Pt, W and four nitrides, with no silicide or aluminide among them. They were listed beforehand, but the model was then changed after runs on closely related cycles, and a few weren't calculated. In rev-vdW-DF2 it grew the metal in 13 of 15 that did (7 if every adsorbate crowds every other, and 4 in RPBE), though two of those were only a Cu precursor's own decomposition. The count stayed at 13 until more of nitrogen's steps were added, which made it 14, but that came after these results had been seen, so the gain is no test. It grew the metal in just 2 of 12 more that had been set aside as poorer tests. It grew a conducting nitride in 2 of 10 that did, and only from 450 °C. Of 28 that gave an oxide, another nitride or nothing, it wrongly grew the conductor in 11 (4 with that crowding), and nothing in 14. With O₂ or O₃ as the only co-reactant, all 12 processes of Co, Cu, Ni and W really gave oxides, but it gave the metal in 7. It was off by a mean 122 K (23% of the absolute temperature; +89 K with its sign) in 11 lowest reported temperatures of growth, most of all on the nitrides, against 79 K for guessing their median. In 11 temperatures of decomposition, many only bounds and none on Cu or Ni, it was off by 264 K (51%; +264 K), or 135 K (26%; +84 K) with graphite, against 66 K. Those figures count as 650 °C the 2 that didn't grow below that, and the 7 that didn't decompose (1 with graphite).", "Against the tabulated enthalpies of 26 whole reactions of 12 precursors (halides, carbonyls and RuO₄), for each molecule of precursor, the mean absolute error was 1.57 eV (47% of the mean size) in rev-vdW-DF2, 1.59 (47%) in r²SCAN+rVV10, 1.94 (57%) in optB88-vdW and 1.76 (52%) in RPBE. Every one was too far uphill in every method, so the methods' spread doesn't show this error. VASP repeated three of them in all but RPBE, and was a further 0.05 to 0.36 eV uphill (2% to 13% of the error). In rev-vdW-DF2, 93 differences between them of over 0.3 eV (5.1 on average) were 15% off, and 95% had the right sign. So rev-vdW-DF2 missed our pass mark (0.5 eV and 15%). For 3 that burn two precursors' ligands, the mean absolute error was 5.53 eV (8.9% of the mean size) in rev-vdW-DF2, 4.46 (7.1%) in r²SCAN+rVV10, 5.67 (9.1%) in optB88-vdW and 4.88 (7.8%) in RPBE. So rev-vdW-DF2 missed our pass mark (the same).", "Against 15 barriers of small molecules on Ru, Rh, Ir and NiAl, derived from measurements (three are those of functionals that match molecular beams, one of them RPBE), the mean absolute error was 0.41 eV (46% of the mean size) in rev-vdW-DF2, 0.50 (55%) in r²SCAN+rVV10, 0.35 (39%) in optB88-vdW and 0.16 (18%) in RPBE. On average rev-vdW-DF2 put the 7 from the gas 0.56 eV (77%) too low, the 5 splittings on the surface 0.29 eV (31%) too low and the 3 recombinations 0.28 eV (22%) too high. In rev-vdW-DF2, 29 differences between them of over 0.2 eV (0.87 on average) were 58% off, and 86% had the right sign. So rev-vdW-DF2 missed our pass mark (0.2 eV and 25%, with differences under 50% off and 85% right in sign). RPBE met it. Trends between faces are barely tested. No measured case had a halogen, a precursor or a large ligand, or was on Mo or a silicide.", "Against 9 binding energies of H, O and small molecules on Ru, Rh and Ir, derived from measurements, the mean absolute error was 0.33 eV (29% of the mean size) in rev-vdW-DF2, 0.49 (43%) in r²SCAN+rVV10, 0.33 (29%) in optB88-vdW and 0.29 (25%) in RPBE. In rev-vdW-DF2, all of them were too strong. RPBE's error is mostly that of NH₃ and two alkanes, which it binds too weakly or not at all. In rev-vdW-DF2, 7 differences between them of over 0.2 eV (0.61 on average) were 25% off, and 100% had the right sign. So rev-vdW-DF2 missed our pass mark (0.2 eV and 25%, with differences under 50% off and 85% right in sign). Trends between faces are barely tested. No measured case had a halogen, a precursor or a large ligand, or was on Mo or a compound."], "this_network": {"fragments": 69, "steps": {"with a saddle": 79, "with no saddle on their lowest proposed path": 3, "with an estimated top": 2, "dropped, since a fragment of theirs falls apart by itself": 2, "left out for want of a value": 1}, "layers": 12, "left_out": ["SiI* + H* → HI* + Si*"]}, "how_steps_are_given": "Each functional's list is the reaction energy and the barrier (electronic, in eV), and log10 of the rate constant per second at 200, 300 and 400 °C. All are for the bare face, and count from reactants that lie apart, so crowding changes them. A rate is the constant times each reactant's coverage, and a landing's is for one site at its dose's pressure. The bonds and the prefactor are rev-vdW-DF2's, and the prefactor goes with the electronic barrier at 300 °C. The lists of fastest steps rank only scissions, chosen transfers and desorption, and not additions or most other reverse steps, which may be faster.", "cycle": {"simulation": "rev-vdW-DF2's at 400 °C", "outcome": "no growth of TiSi2, with solid SiC favoured", "route": "A closed route for one unit of film, which doesn't run at any useful rate. It's pieced together from the commonest steps in any of that simulation's cycles, with a preference for taking up a co-reactant and for ordinary by-products.", "net": {"reaction": "Ti(C6H6)2(g) + 4 SiH2I2(g) → TiSi2(s) + 2 C6H6(g) + 2 SiI4(g) + 4 H2(g)", "electronic energy, and free energy at 200, 300 and 400 °C with each gas at 1 bar, in eV": {"rev-vdW-DF2": [-1.95, -3.3, -3.56, -3.82], "r²SCAN+rVV10": [-1.7, -3.05, -3.31, -3.58], "optB88-vdW": [-1.66, -3.01, -3.27, -3.53], "RPBE": [-1.75, -3.1, -3.36, -3.62]}, "agreement": "The functionals agree on the sign at 300 °C, where they differ by up to 0.29 eV, or 9% of its mean size.", "by_other_methods": {"about": "Enthalpy at 298 K, partly from measurement. The gases and the solid's free atoms are in each method, in Gaussians, with rev-vdW-DF2's vibrations. The atoms condense by their elements' measured enthalpies of sublimation (CRC Handbook, 2000), and a compound forms from its elements in rev-vdW-DF2. It has no spin–orbit coupling, whose lowering of a heavy atom would put deposition further downhill. No rate or simulation uses it. Against the tabulated enthalpies of 12 reductions of gaseous halides and oxides by H₂, the mean absolute error was 0.46 eV (20% of the mean size) in ωB97M-V, 0.55 (23%) in ωB97M(2) and 0.35 (15%) in CCSD(T). So ωB97M-V missed our pass mark (0.5 eV and 15%). On the 26 reactions by which the slabs' methods were checked, the mean absolute error was 0.72 eV (21% of the mean size) in ωB97M-V, 0.85 (25%) in ωB97M(2) and 0.32 (9.4%) in CCSD(T). On the 3 that burn ligands, the mean absolute error was 1.68 eV (2.7% of the mean size) in ωB97M-V, 1.68 (2.7%) in ωB97M(2) and 0.32 (2.1%) in CCSD(T) (on the 1 that gave a value). No scored case had Rh or Ir.", "enthalpy_at_25_°C_eV": {"CCSD(T)": -1.99, "ωB97M-V": -2.69, "ωB97M(2)": -2.04}}}, "doses": [{"dose": "Ti(C6H6)2", "sum": "Ti(C6H6)2(g) + 2 Si* → TiSi2(s) + 2 C6H6(g)", "steps": [{"step": "Ti(C6H6)2(g) → Ti(C6H6)2*", "rev-vdW-DF2": [-1.41, 0.0, 3.8, 3.7, 3.7], "r²SCAN+rVV10": [-1.49, 0.0, 3.8, 3.7, 3.7], "optB88-vdW": [-1.49, 0.0, 3.8, 3.7, 3.7], "RPBE": [-0.2, 0.0, 1.4, 1.3, 1.2]}, {"step": "Ti(C6H6)2* → Ti(C6H6)* + C6H6*", "times": "2", "rev-vdW-DF2": [-2.03, 0.56, 6.2, 7.1, 7.8], "r²SCAN+rVV10": [-2.06, 0.59, 5.9, 6.9, 7.6], "optB88-vdW": [-1.97, 0.55, 6.3, 7.2, 7.9], "RPBE": [-1.34, 1.08, 0.6, 2.6, 3.9], "bonds_at_the_saddle": "Ti–C 2.32 Å", "log10_prefactor": 12.0}, {"step": "Ti(C6H6)* → Ti(cyclo[CCHCHCHCHCH])* + H*", "rev-vdW-DF2": [0.29, 0.98, 3.7, 5.3, 6.5], "r²SCAN+rVV10": [0.31, 0.98, 3.7, 5.3, 6.4], "optB88-vdW": [0.42, 1.0, 3.5, 5.1, 6.3], "RPBE": [0.64, 1.06, 2.8, 4.6, 5.8], "bonds_at_the_saddle": "C–H 1.75 Å", "log10_prefactor": 13.9}, {"step": "Ti(cyclo[CCHCHCHCHCH])* → Ti* + cyclo[CCHCHCHCHCH]*", "rev-vdW-DF2": [0.74, 1.7, -4.6, -1.5, 0.7], "r²SCAN+rVV10": [0.84, 1.79, -5.6, -2.3, 0.1], "optB88-vdW": [0.66, 1.59, -3.4, -0.5, 1.6], "RPBE": [0.83, 1.79, -5.6, -2.3, 0.0], "bonds_at_the_saddle": "Ti–C 2.29 Å", "log10_prefactor": 13.5}, {"step": "Ti(C6H6)* + cyclo[CCHCHCHCHCH]* → Ti(cyclo[CCHCHCHCHCH])(C6H6)*", "rev-vdW-DF2": [0.38, 1.14, 2.0, 4.1, 5.6], "r²SCAN+rVV10": [0.36, 1.19, 1.4, 3.7, 5.2], "optB88-vdW": [0.24, 1.04, 3.1, 5.0, 6.4], "RPBE": [0.13, 0.82, 5.4, 6.9, 8.0], "bonds_at_the_saddle": "Ti–C 3.13 Å", "log10_prefactor": 14.1}, {"step": "Ti(cyclo[CCHCHCHCHCH])(C6H6)* + H* → Ti(C6H6)2*", "rev-vdW-DF2": [1.54, 2.09, -9.9, -6.1, -3.4], "r²SCAN+rVV10": [1.58, 2.18, -10.9, -6.9, -4.1], "optB88-vdW": [1.58, 2.17, -10.7, -6.8, -4.0], "RPBE": [0.92, 2.03, -9.3, -5.6, -3.0], "bonds_at_the_saddle": "C–H 1.69 Å", "log10_prefactor": 12.3}, {"step": "C6H6* → C6H6(g)", "times": "2", "rev-vdW-DF2": [1.46, 1.46, 2.0, 4.5, 6.3], "r²SCAN+rVV10": [1.47, 1.47, 1.9, 4.4, 6.2], "optB88-vdW": [1.42, 1.42, 2.4, 4.9, 6.6], "RPBE": [0.1, 0.1, 13.0, 13.1, 13.1], "log10_prefactor": 17.4}, {"step": "Ti* → Ti(s)", "reaction_energy_eV": {"rev-vdW-DF2": -0.28, "r²SCAN+rVV10": -0.21, "optB88-vdW": -0.27, "RPBE": -0.27}}, {"step": "1/2 Ti(s) + Si* → 1/2 TiSi2(s)", "times": "2", "reaction_energy_eV": {"rev-vdW-DF2": -0.21, "r²SCAN+rVV10": -0.22, "optB88-vdW": -0.13, "RPBE": -0.18}}]}, {"dose": "SiH2I2", "sum": "4 SiH2I2(g) → 2 SiI4(g) + 4 H2(g) + 2 Si*", "steps": [{"step": "SiH2I2(g) → SiH2I2*", "times": "4", "rev-vdW-DF2": [-2.29, 0.0, 4.7, 4.6, 4.6], "r²SCAN+rVV10": [-2.24, 0.0, 4.7, 4.6, 4.6], "optB88-vdW": [-2.28, 0.0, 4.7, 4.6, 4.6], "RPBE": [-0.97, 0.0, 4.7, 4.6, 4.6]}, {"step": "SiH2I2* → SiH2I* + I*, with no saddle by assumption", "times": "4", "note": "Many starts of SiH2I2* fell apart as they relaxed on the learned potential PET-MAD, so the simulation lets it split and rejoin with no saddle, beside any path that has one. DFT didn't test that.", "reaction_energy_eV": {"rev-vdW-DF2": -1.09, "r²SCAN+rVV10": -1.14, "optB88-vdW": -1.1, "RPBE": -1.15}}, {"step": "SiH2I* → SiH2* + I*", "times": "4", "note": "Its lowest proposed path had no saddle. Any further barrier is the height of a pose on that path over the lowest one.", "rev-vdW-DF2": [-0.71, 0.0, 13.0, 13.1, 13.1], "r²SCAN+rVV10": [-0.92, 0.0, 13.0, 13.1, 13.1], "optB88-vdW": [-0.72, 0.0, 13.0, 13.1, 13.1], "RPBE": [-0.81, 0.0, 13.0, 13.1, 13.1], "log10_prefactor": 13.1}, {"step": "SiH2* → SiH* + H*", "times": "4", "rev-vdW-DF2": [0.02, 0.31, 10.5, 11.0, 11.4], "r²SCAN+rVV10": [0.13, 0.35, 10.1, 10.7, 11.1], "optB88-vdW": [0.03, 0.34, 10.2, 10.7, 11.2], "RPBE": [0.09, 0.32, 10.4, 10.9, 11.3], "bonds_at_the_saddle": "Si–H 2.15 Å", "log10_prefactor": 13.7}, {"step": "SiH* → Si* + H*", "times": "4", "rev-vdW-DF2": [-0.06, 0.19, 11.5, 11.9, 12.1], "r²SCAN+rVV10": [-0.04, 0.22, 11.2, 11.6, 11.8], "optB88-vdW": [-0.04, 0.22, 11.2, 11.6, 11.8], "RPBE": [-0.04, 0.19, 11.6, 11.9, 12.1], "bonds_at_the_saddle": "Si–H 1.98 Å", "log10_prefactor": 13.5}, {"step": "Si* + I* → SiI*", "times": "2", "note": "Its lowest proposed path had no saddle. Any further barrier is the height of a pose on that path over the lowest one.", "rev-vdW-DF2": [0.51, 0.51, 7.5, 8.6, 9.3], "r²SCAN+rVV10": [0.52, 0.52, 7.4, 8.5, 9.2], "optB88-vdW": [0.56, 0.56, 7.0, 8.1, 8.9], "RPBE": [0.53, 0.54, 7.3, 8.4, 9.1], "log10_prefactor": 13.1}, {"step": "SiI* + I* → SiI2*", "times": "2", "note": "In DFT further bonds parted beyond its top.", "rev-vdW-DF2": [1.29, 1.29, -0.7, 1.7, 3.5], "r²SCAN+rVV10": [1.4, 1.4, -1.9, 0.8, 2.7], "optB88-vdW": [1.26, 1.26, -0.4, 2.0, 3.8], "RPBE": [1.21, 1.21, 0.1, 2.4, 4.1], "bonds_at_the_saddle": "Si–I 2.84 Å", "log10_prefactor": 13.1}, {"step": "SiI2* + I* → SiI3*", "times": "2", "rev-vdW-DF2": [0.37, 0.4, 8.4, 9.1, 9.6], "r²SCAN+rVV10": [0.46, 0.51, 7.2, 8.2, 8.8], "optB88-vdW": [0.44, 0.46, 7.8, 8.6, 9.2], "RPBE": [0.53, 0.56, 6.6, 7.7, 8.4], "bonds_at_the_saddle": "I–Si 3.16 Å", "log10_prefactor": 12.6}, {"step": "SiI3* + I* → SiI4(g)", "times": "2", "note": "No minimum was found for SiI4*, whose pieces stand for it.", "rev-vdW-DF2": [4.29, 4.29, -28.5, -20.7, -15.3], "r²SCAN+rVV10": [4.25, 4.25, -28.1, -20.4, -15.0], "optB88-vdW": [4.36, 4.36, -29.1, -21.2, -15.7], "RPBE": [2.66, 2.66, -11.1, -6.3, -3.0], "log10_prefactor": 17.1}, {"step": "2 H* → H2*", "times": "4", "rev-vdW-DF2": [0.09, 0.53, 7.7, 8.7, 9.4], "r²SCAN+rVV10": [0.08, 0.51, 8.0, 8.9, 9.5], "optB88-vdW": [0.07, 0.58, 7.2, 8.2, 9.0], "RPBE": [0.02, 0.5, 8.0, 8.9, 9.6], "bonds_at_the_saddle": "H–H 1.12 Å", "log10_prefactor": 13.3}, {"step": "H2* → H2(g)", "times": "4", "rev-vdW-DF2": [0.39, 0.39, 10.4, 10.9, 11.3], "r²SCAN+rVV10": [0.43, 0.43, 9.9, 10.5, 11.0], "optB88-vdW": [0.38, 0.38, 10.4, 11.0, 11.3], "RPBE": [0.17, 0.17, 12.7, 12.8, 12.9], "log10_prefactor": 14.3}]}]}, "competing_reactions": {"fastest_steps_of_each_reactant_and_ligand": {"Ti(C6H6)2*": [{"step": "Ti(C6H6)2* → Ti(cyclo[CCHCHCHCHCH])(C6H6)* + H*", "rev-vdW-DF2": [-1.54, 0.54, 7.1, 7.9, 8.4], "r²SCAN+rVV10": [-1.58, 0.6, 6.5, 7.3, 7.9], "optB88-vdW": [-1.58, 0.59, 6.6, 7.4, 8.0], "RPBE": [-0.92, 1.11, 1.1, 2.9, 4.1], "bonds_at_the_saddle": "C–H 1.69 Å", "log10_prefactor": 12.6}, {"step": "Ti(C6H6)2* → Ti(C6H6)* + C6H6*", "values": "as above"}, {"step": "Ti(C6H6)2* → Ti(C6H6)2(g)", "rev-vdW-DF2": [1.41, 1.41, 2.4, 4.8, 6.5], "r²SCAN+rVV10": [1.49, 1.49, 1.6, 4.2, 6.0], "optB88-vdW": [1.49, 1.49, 1.6, 4.2, 5.9], "RPBE": [0.2, 0.2, 13.0, 13.1, 13.1], "log10_prefactor": 17.3}], "SiH2I2*": [{"step": "SiH2I2* → SiH2I* + I*", "rev-vdW-DF2": [-1.09, 0.08, 11.6, 11.7, 11.8], "r²SCAN+rVV10": [-1.14, 0.04, 12.1, 12.1, 12.2], "optB88-vdW": [-1.1, 0.1, 11.4, 11.6, 11.7], "RPBE": [-1.15, 0.07, 11.8, 11.9, 12.0], "bonds_at_the_saddle": "I–Si 3.33 Å", "log10_prefactor": 12.5}, {"step": "SiH2I2* → SiHI2* + H*", "rev-vdW-DF2": [-0.53, 0.33, 10.3, 10.9, 11.2], "r²SCAN+rVV10": [-0.53, 0.36, 10.1, 10.6, 11.1], "optB88-vdW": [-0.48, 0.4, 9.6, 10.3, 10.7], "RPBE": [-0.51, 0.37, 10.0, 10.6, 11.0], "bonds_at_the_saddle": "Si–H 2.12 Å", "log10_prefactor": 13.8}, {"step": "SiH2I2* → SiH2I2(g)", "rev-vdW-DF2": [2.29, 2.29, -6.8, -2.7, 0.1], "r²SCAN+rVV10": [2.24, 2.24, -6.3, -2.3, 0.5], "optB88-vdW": [2.28, 2.28, -6.8, -2.7, 0.2], "RPBE": [0.97, 0.97, 7.2, 8.8, 10.0], "log10_prefactor": 17.4}], "C6H6*": [{"step": "C6H6* → C6H6(g)", "values": "as above"}, {"step": "C6H6* → cyclo[CCHCHCHCHCH]* + H*", "rev-vdW-DF2": [0.11, 1.37, -0.1, 2.1, 3.7], "r²SCAN+rVV10": [0.12, 1.45, -0.9, 1.5, 3.2], "optB88-vdW": [0.15, 1.47, -1.2, 1.3, 3.0], "RPBE": [0.29, 1.57, -2.2, 0.4, 2.3], "bonds_at_the_saddle": "C–H 1.67 Å", "log10_prefactor": 14.2}]}, "the_precursor_alone": {"about": "One dose and purge of the precursor on the clean face at 400 °C, in rev-vdW-DF2's simulation.", "gases_given_off_less_taken_up_per_nm2": {"H2(g)": 6.0, "Ti(C6H6)2(g)": -1.6, "C6H6(g)": 0.32, "C2H2(g)": 0.07}, "left_on_each_nm2": {"C2*": 3.3, "Si*": 3.1, "CHCHCC*": 1.9, "CCCHCHCC*": 0.35, "CCHC*": 0.11}, "one_of_its_routes": "TiSi2(s) + Ti(C6H6)2(g) → 2 TiSi(s) + 2 CCCHCHCC* + 4 H2(g)", "steps": [{"step": "Ti(C6H6)2(g) → Ti(C6H6)2*", "values": "as above"}, {"step": "Ti(C6H6)2* → Ti(cyclo[CCHCHCHCHCH])(C6H6)* + H*", "values": "as above"}, {"step": "Ti(cyclo[CCHCHCHCHCH])(C6H6)* → Ti(C6H6)* + cyclo[CCHCHCHCHCH]*", "rev-vdW-DF2": [-0.38, 0.76, 4.7, 6.1, 7.1], "r²SCAN+rVV10": [-0.36, 0.83, 4.0, 5.5, 6.6], "optB88-vdW": [-0.24, 0.8, 4.3, 5.8, 6.8], "RPBE": [-0.13, 0.69, 5.4, 6.7, 7.6], "bonds_at_the_saddle": "Ti–C 3.13 Å", "log10_prefactor": 12.8}, {"step": "Ti(C6H6)* → Ti(cyclo[CCHCHCHCHCH])* + H*", "values": "as above"}, {"step": "Ti(cyclo[CCHCHCHCHCH])* → Ti* + cyclo[CCHCHCHCHCH]*", "values": "as above"}, {"step": "cyclo[CCHCHCHCHCH]* → cyclo[CCCHCHCHCH]* + H*", "times": "2", "rev-vdW-DF2": [0.2, 0.87, 5.4, 6.8, 7.8], "r²SCAN+rVV10": [0.16, 0.9, 5.1, 6.5, 7.5], "optB88-vdW": [0.18, 0.95, 4.6, 6.1, 7.1], "RPBE": [0.31, 1.02, 3.9, 5.5, 6.7], "bonds_at_the_saddle": "C–H 1.62 Å", "log10_prefactor": 14.4}, {"step": "cyclo[CCCHCHCHCH]* → cyclo[CCCCHCHCH]* + H*", "times": "2", "rev-vdW-DF2": [0.73, 1.26, 1.4, 3.5, 5.0], "r²SCAN+rVV10": [0.75, 1.37, 0.3, 2.6, 4.2], "optB88-vdW": [0.72, 1.39, 0.0, 2.4, 4.0], "RPBE": [0.71, 1.44, -0.5, 1.9, 3.6], "bonds_at_the_saddle": "C–H 1.82 Å", "log10_prefactor": 14.6}, {"step": "cyclo[CCCCHCHCH]* → CCHCHCHCC*", "times": "2", "rev-vdW-DF2": [-0.16, 1.16, 1.1, 3.2, 4.6], "r²SCAN+rVV10": [-0.22, 1.26, 0.1, 2.3, 3.9], "optB88-vdW": [-0.13, 1.26, 0.1, 2.3, 3.9], "RPBE": [0.07, 1.43, -1.7, 0.8, 2.6], "bonds_at_the_saddle": "C–C 1.99 Å", "log10_prefactor": 13.4}, {"step": "CCHCHCHCC* → CCCHCHCC* + H*", "times": "2", "rev-vdW-DF2": [0.3, 1.45, -0.4, 2.0, 3.7], "r²SCAN+rVV10": [0.43, 1.57, -1.7, 0.9, 2.8], "optB88-vdW": [0.43, 1.52, -1.1, 1.4, 3.2], "RPBE": [0.36, 1.58, -1.7, 0.9, 2.7], "bonds_at_the_saddle": "C–H 1.55 Å", "log10_prefactor": 14.8}, {"step": "2 H* → H2*", "times": "4", "values": "as above"}, {"step": "H2* → H2(g)", "times": "4", "values": "as above"}, {"step": "Ti* → Ti(s)", "values": "as above"}, {"step": "TiSi2(s) → TiSi(s) + Si*", "times": "2", "reaction_energy_eV": {"rev-vdW-DF2": -0.51, "r²SCAN+rVV10": -0.6, "optB88-vdW": -0.61, "RPBE": -0.53}}, {"step": "1/2 Ti(s) + Si* → 1/2 TiSi2(s)", "times": "2", "values": "as above"}]}, "by_thermodynamics": {"about": "Each reactant's most favourable overall reaction by itself or with the film, whatever its rate, among the calculated solids and this network's gases, by rev-vdW-DF2's free energy at 300 °C.", "Ti(C6H6)2": {"reaction": "11/3 TiSi2(s) + Ti(C6H6)2(g) → 22/3 SiC(s) + 14/3 TiC(s) + 6 H2(g)", "electronic energy, and free energy at 200, 300 and 400 °C with each gas at 1 bar, in eV": {"rev-vdW-DF2": [-7.34, -10.82, -11.26, -11.71], "r²SCAN+rVV10": [-8.46, -11.94, -12.38, -12.83], "optB88-vdW": [-8.57, -12.06, -12.5, -12.94], "RPBE": [-3.39, -6.87, -7.31, -7.76]}, "agreement": "The functionals agree on the sign at 300 °C, where they differ by up to 5.19 eV, or 48% of its mean size."}, "SiH2I2": {"reaction": "1/2 TiSi2(s) + SiH2I2(g) → 2 Si(s) + 1/2 TiI4(g) + H2(g)", "electronic energy, and free energy at 200, 300 and 400 °C with each gas at 1 bar, in eV": {"rev-vdW-DF2": [-0.34, -0.53, -0.57, -0.6], "r²SCAN+rVV10": [-0.32, -0.51, -0.55, -0.59], "optB88-vdW": [-0.55, -0.74, -0.78, -0.82], "RPBE": [-0.18, -0.37, -0.41, -0.44]}, "agreement": "The functionals agree on the sign at 300 °C, where they differ by up to 0.37 eV, or 64% of its mean size."}}, "decomposition_in_the_gas": {"method": "Single points in Gaussian bases in our DFT code, on PBE0-D3(BJ) structures, for the single steps that a search with the learned potential OrbMol-v2 found likeliest. Saddles have transition-state theory's rates, and bonds that break without one a ceiling, from rejoining at every collision. The rates are for 10 Pa of the vapour in 100 Pa of N2, and are forward ones alone, so less is lost where the products rejoin. Surfaces, chains and routes of several steps aren't counted, and can be far faster. Against 5 measured rates of silanes' and aluminium alkyls' eliminations at high pressure, the rates were off by a mean factor of 18.1 in ωB97M-V, 19.8 in PBE0-D3(BJ) and 86.0 in r²SCAN-D4. As free-energy barriers, in ωB97M-V, 8 differences between them of over 0.2 eV (0.68 on average) were 29% off, and 100% had the right sign. So ωB97M-V missed our pass mark (tenfold, with differences under 50% off and 85% right in sign). No transition metal's rate was checked, nor the slowing at low pressure. These rates aren't in the simulation.", "Ti(C6H6)2": {"fastest_at_400_°C": "Ti(C6H6)2 → Ti(C6H6) + C6H6", "doubts": ["Some of these results are doubtful; see the notes after them."], "log10 of a ceiling on the calculated channels' forward rate per second at 200, 300 and 400 °C": {"ωB97M-V": [-10.7, -5.3, -1.5], "PBE0-D3(BJ)": [-13.1, -7.3, -3.2], "r²SCAN-D4": [-14.2, -8.2, -4.0], "ωB97M(2)": [-18.5, -11.7, -7.0], "CCSD(T)": [-18.9, -12.1, -7.3]}, "notes_on_the_results": {"doubts": ["The fastest channel, Ti(C6H6)2 → Ti(C6H6) + C6H6, needs a change of spin, so its real rate may be lower by many powers of ten.", "ωB97M-V's energy of Ti(C6H6)2 → Ti(C6H6) + C6H6 is 75 kJ/mol below CCSD(T)'s 360 (both electronic), so the main value is unsure.", "The energy of Ti(C6H6)2 → Ti(C6H6) + C6H6 by ωB97M(2) lies 39 kJ/mol outside the other functionals' 286 to 318 (all electronic). Either side may be wrong."]}}, "SiH2I2": {"fastest_at_400_°C": "SiH2I2 → SiHI + HI", "log10 of the calculated channels' forward rate per second at 200, 300 and 400 °C": {"ωB97M-V": [-13.2, -8.7, -5.7], "PBE0-D3(BJ)": [-14.2, -9.5, -6.2], "r²SCAN-D4": [-14.1, -9.3, -6.1], "ωB97M(2)": [-13.8, -9.3, -6.1], "CCSD(T)": [-13.5, -9.0, -5.8]}}}}, "simulated_growth": {"about": "Simulated every 25 °C. Growth is the metal's atoms a nm² in the last cycle, and counts from 0.15. It's unlimited, as in chemical vapour deposition, if it's over 30 or if a dose of the precursor by itself still deposits over a quarter as much after 200 to 1,900 s of it, on the shared steps, which lack any traps or routes that this cycle's add. That deposit may then still be changing, by tenfold or more. What one reactant deposits otherwise is named at about that share, and etching is a net loss of the metal. Such rates assume an endless supply of gas. Self-limited growth needn't be saturated, since the cycle may clear the residues that stop a reactant by itself. A window is where growth is self-limited, the metal's share of the deposit is within 9 at.% of the film's, the precursor doesn't go on depositing with its residues, and no foreign solid is named. One is named only if it's favoured at the end of every dose (in unlimited growth, of the precursor's), among the elements and the incomplete set of compounds, nearly all binary, that were calculated. The face also has to hold over one atom a nm² of each of its foreign elements, even if only in whole ligands, so a solid may be favoured within a window too. Of several, the one that gains most for each of its atoms is named, though another may be more stable. All four functionals put every checked deposition from a halide, a carbonyl or RuO4 too far uphill, by about half of its enthalpy's mean size, so a lack of growth, or etching, may be false even where they agree.", "doubt": "The precursor's carbon has no sink in the model's main runs, so any that stays shuts the face, and limits the growth by assumption. A lack of deposition by the precursor alone, or a window's upper end, is therefore no sign that it's stable. In the other limit, if its carbon can also become graphite with no barrier, which may be too easy, the precursor alone first goes on depositing at 325 °C in rev-vdW-DF2. Only bare C atoms and chains become graphite, so any other fragments can jam the face, and delay that by over 100 K. Near or below the simulated amounts of Si*, DFT's layers rebuild the face or react, so their saturation is unsure, and a real face may go on reacting.", "rev-vdW-DF2": {"outcomes": {"50 °C": "no growth of TiSi2", "75 to 650 °C": "no growth of TiSi2, with solid SiC favoured"}, "°C": [100, 150, 200, 250, 300, 350, 400], "Ti in a cycle": [0, 0, 0, 0, 0, 0, 0], "Si in a cycle": [0, 0, 0, 0.0051, 0, 0, 0], "Ti from the precursor alone, with no sink for its carbon": [0, 0, 0, 0.01, 0, 0, 0], "Ti from the precursor alone, if its residues can form solids, and its carbon graphite, with no barrier": [0, 0, 0, 0.011, 0.0072, 1.5, 2.9], "still_changing_in_the_last_cycle": "250 °C", "C left in broken ligands by its first dose": [12, 16, 17, 17, 17, 17, 17], "at_400_°C_where_the_cycles_give_no_growth": {"left_on_each_nm2": {"Si*": 15, "C2*": 8.1}, "most_limiting_step": "The face is still slowly filling with C, of which the doses remove less than they bring."}}, "r²SCAN+rVV10": {"outcomes": {"50 °C": "no growth of TiSi2", "75 to 650 °C": "no growth of TiSi2, with solid SiC favoured"}, "°C": [100, 150, 200, 250, 300, 350, 400], "Ti in a cycle": [0, 0, 0, 0, 0, 0, 0], "Si in a cycle": [0, 0, 0, 0.0085, 0, 0, 0], "Ti from the precursor alone, with no sink for its carbon": [0, 0, 0, 0, 0.018, 0, 0], "Ti from the precursor alone, if its residues can form solids, and its carbon graphite, with no barrier": [0, 0, 0, 0, 0.029, 0.26, 2.5], "still_changing_in_the_last_cycle": "275 °C", "C left in broken ligands by its first dose": [12, 17, 17, 17, 17, 17, 17], "at_400_°C_where_the_cycles_give_no_growth": {"left_on_each_nm2": {"Si*": 14, "C2*": 8.1}, "most_limiting_step": "The face is still slowly filling with C, of which the doses remove less than they bring."}}, "optB88-vdW": {"outcomes": {"50 °C": "no growth of TiSi2", "75 to 650 °C": "no growth of TiSi2, with solid SiC favoured"}, "°C": [100, 150, 200, 250, 300, 350, 400], "Ti in a cycle": [0, 0, 0.0062, 0, 0, 0, 0], "Si in a cycle": [0, 0, 0.013, 0, 0, 0.0059, 0], "Ti from the precursor alone, with no sink for its carbon": [0, 0, 0, 0.0064, 0, 0, 0], "Ti from the precursor alone, if its residues can form solids, and its carbon graphite, with no barrier": [0, 0, 0, 0.012, 0, 1.4, 3.1], "C left in broken ligands by its first dose": [10, 12, 15, 17, 16, 16, 16], "at_400_°C_where_the_cycles_give_no_growth": {"left_on_each_nm2": {"Si*": 14, "C2*": 7.4, "CCHC*": 0.43}, "most_limiting_step": "The face is still slowly filling with C, of which the doses remove less than they bring."}}, "RPBE": {"outcomes": {"50 to 650 °C": "no growth of TiSi2"}, "°C": [100, 150, 200, 250, 300, 350, 400], "Ti in a cycle": [0, 0, 0, 0, 0, 0, 0], "Si in a cycle": [0, 0, 0, 0, 0, 0, 0], "Ti from the precursor alone, with no sink for its carbon": [0, 0, 0, 0, 0, 0, 0], "Ti from the precursor alone, if its residues can form solids, and its carbon graphite, with no barrier": [0, 0, 0, 0, 0, 0, 0], "C left in broken ligands by its first dose": [0, 0, 0, 0, 0, 0, 0], "at_400_°C_where_the_cycles_give_no_growth": {"left_on_each_nm2": {"Si*": 14}, "most_limiting_step": "Ti(C6H6)2* → Ti(cyclo[CCHCHCHCHCH])(C6H6)* + H*, in the dose and purge of Ti(C6H6)2. Its barrier on the bare face is 1.11 eV. Made ten times faster both ways, it raises the growth a few cycles later from 7.8e-07 to 5.3e-06, the most of 28 tried that pile up no residue. Over the last 20 of 200 more cycles the mean growth is 5.2e-06 with that haste, and 7.8e-07 without."}}, "rev-vdW-DF2, if every adsorbate crowds every other": {"50 to 175 °C": "no growth of TiSi2", "200 to 250 °C": "no growth of TiSi2, with solid SiC favoured", "275 to 650 °C": "no growth of TiSi2"}, "rev-vdW-DF2, if a metal atom can join or leave the film with one halogen, as at a kink": {"50 °C": "no growth of TiSi2", "75 to 650 °C": "no growth of TiSi2, with solid SiC favoured"}}, "one_simulated_cycle": {"about": "Cycle 100 of rev-vdW-DF2's simulation at 400 °C, on each nm². Only the largest amounts are given.", "doses": [{"dose": "Ti(C6H6)2", "gases_given_off_less_taken_up": {}, "left_after_its_purge": {"Si*": 15, "C2*": 8.1}, "change_in_solids": {}}, {"dose": "SiH2I2", "gases_given_off_less_taken_up": {"SiH2I2(g)": -0.019, "SiI2(g)": 0.016, "H2(g)": 0.016}, "left_after_its_purge": {"Si*": 15, "C2*": 8.1}, "change_in_solids": {}}]}, "simulated_window_up_to_400_°C": {"rev-vdW-DF2": "none", "r²SCAN+rVV10": "none", "optB88-vdW": "none", "RPBE": "none", "agreement": "No functional has one.", "rev-vdW-DF2, if every adsorbate crowds every other": "none", "rev-vdW-DF2, if the steps whose tops weren't found have no barrier": "none", "rev-vdW-DF2, if a metal atom can join or leave the film with one halogen, as at a kink": "none"}}